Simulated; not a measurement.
{"formula": "GaTeF", "space_group": "Pm", "property": "spin–orbit splittings at the band edges", "method": {"name": "r²SCAN with spin–orbit coupling", "program": "dft", "known_error": "In our tests on 11 semiconductors with no atom heavier than tellurium, r²SCAN's split-off energies were typically 5% under the measured ones (in Carrier and Wei, arXiv:cond-mat/0403409), while its gaps are usually too narrow, and its spin splittings have had only one test against measurement (Sakano et al., arXiv:1205.3005)."}, "notes": ["The bands, and so the gap, were made self-consistent with spin–orbit coupling, with no atom moved.", "Coordinates of k are in the reciprocal axes of the conventional cell.", "The remaining notes are on the crystal's structure and ground state.", "The gap in r²SCAN+rVV10 is typically 20 to 30% too narrow, by our tests.", "With spin–orbit coupling a gap in r²SCAN+rVV10 is usually too narrow, so it needn't be nearer the real one than the gap without."], "caution": "Some of these results are doubtful; see the notes after them.", "structure": {"cell": {"a": 5.238, "b": 4.129, "c": 6.545, "beta": 105.33}, "sites": [["Ga", "1a", 0, 0, 0], ["Ga", "1b", 0.1374, 0.5, 0.5249], ["Te", "1a", 0.8468, 0, 0.3501], ["Te", "1b", 0.2873, 0.5, 0.9383], ["F", "1a", 0.6996, 0, 0.7894], ["F", "1b", 0.4294, 0.5, 0.433]], "relaxed_in": "r²SCAN+rVV10", "starting_structure": "a calculated one from the Alexandria database"}, "values": {"r²SCAN_gap_without_the_coupling_eV": 2.44, "r²SCAN_gap_with_the_coupling_eV": 2.21, "valence_top_at": "near k = (0, 0.01, 0)", "conduction_bottom_at": "near k = (0.12, 0, 0)", "valence_spin_splitting_meV": 18, "valence_spin_splitting_coefficient_α_eV_Å": 0.56, "conduction_spin_splitting_meV": 99}, "ground_state": {"method": "r²SCAN+rVV10", "program": "dft", "energy_above_hull_meV_per_atom": 112, "magnetic_order": "none"}, "notes_on_the_results": {"notes": ["Without the coupling, the valence edge at Γ has three levels within 552 meV. With it, the second pair of levels there lies 295 meV lower than the first, and the third 974 meV lower. The closest fit to one threefold level has a split-off energy of 705 meV. That doesn't count as a value, since levels so far apart may be unrelated, and fit by chance.", "Without the coupling, the conduction edge isn't a threefold level that lies clear of the other bands, so it gets no split-off energy.", "Spins at the valence edge: the band's two branches lie 18 meV apart. The edge lies 0.016 Å⁻¹ from Γ, where time reversal makes them meet, and 3.5 meV higher than the band there. Near Γ they part by 2αk, with a linear coefficient α of 0.56 eV Å along [0 1 0], 0.11 roughly along [1 0 1], and next to nothing at right angles to both. The spins keep mostly to one axis, roughly along [1 0 −3]. Their component along it makes up 99% of their squared length, with each direction of k weighted by its splitting squared. But the spin–orbit field that splits the branches keeps less to one axis than the spins do, since they follow it more fully along some axes than along others. The field's share, which is the largest α² over the sum of α² along α's three principal axes, is 96%, and counts as the overall share. Rashba's pattern makes up 55% of the spins' squared length, with the same weights.", "Spins at the conduction edge: the band's two branches lie 99 meV apart. The edge lies 0.155 Å⁻¹ from Γ, where time reversal makes them meet, and 74 meV lower than the band there. The mean of the two branches is lower at the edge too, and without the coupling the edge already lies 0.15 Å⁻¹ from Γ. So it has been moved by something besides the splitting, and no linear coefficient describes it. Close to Γ the band's branches part by 2αk, with α of 1.23 eV Å along [0 1 0], 0.84 along [3 0 1], and next to nothing at right angles to both, which doesn't count as the edge's.", "The remaining notes are on the crystal's structure and ground state.", "The crystal's relaxation moved far from the starting structure."]}, "run_times": {"this_property": ["r²SCAN single point, 2 runs (6 atoms): 7 s (72 k-points) and 14 s (280 k-points) on 4 vCPUs (AMD EPYC).", "r²SCAN single point with band energies, 4 runs (6 atoms, 72 k-points): from 7 s (bands at 10 k-points) to 11 s (bands at 134 k-points) on 4 vCPUs (AMD EPYC), summing to 33 s.", "r²SCAN+SOC single point with band energies (6 atoms, 72 k-points, with a search for the band edges over many further k-points): 16 s on 16 vCPUs (AMD EPYC).", "Together these used 7.9 vCPU-minutes."]}}